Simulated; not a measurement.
{"formula": "MgCu5Ga2", "space_group": "P4/mmm", "property": "relaxed structure and formation energy", "method": {"name": "r²SCAN", "program": "dft", "known_error": "On alloys and other crystals with few anions or none in our tests, it missed measured formation enthalpies by 0.05 eV per atom and volumes by 1.5% on average. Its competing phases and elements may have used any of our builds. Put on one zero, their energies agreed within 0.13 meV per atom in nine of ten, but about one magnetic run in fifty ended in another state."}, "notes": ["A learned potential took the relaxation's first steps, and DFT finished it. No distortion of lower symmetry was looked for, except any that an order of spins or orbitals brings, so the crystal may be unstable against one.", "The hull is built from a list of measured and predicted phases of these elements, in the same method. Most of those were relaxed by a learned potential and then loosely by DFT, which in a few left the potential's cell as it was.", "In our tests the cohesive energies of 22 transition metals missed by 0.4 eV per atom on average, and a compound carries its elements' errors in proportion.", "The states at the Fermi level are averaged over about 0.1 eV.", "A label such as Cu1 counts that element's sites, in the structure's order.", "The formation energy is relative to hcp Mg, fcc Cu and α-Ga.", "Our list of phases has no other structure of this formula, so none was compared."], "values": {"formation_energy_eV_per_atom": -0.103, "energy_above_hull_meV_per_atom": 59, "cohesive_energy_eV_per_atom": 3.46, "band_gap_eV": 0.0, "states_at_fermi_level_per_eV_per_atom": 0.24, "unenhanced_sommerfeld_coefficient_mJ_per_K2_per_mol_of_atoms": 0.56, "density_g_per_cm3": 7.7, "volume_Å3_per_atom": 12.98, "magnetic_order": "none", "dimensions_of_bonding": 3, "is_polar": false, "nearest_neighbours_Å": {"Cu–Cu": 2.51, "Cu–Ga": 2.51, "Mg–Cu": 2.62}, "neighbours": {"Mg": "8 Cu at 2.62 Å and 6 Ga (4 at 2.95 and 2 at 2.99 Å)", "Cu1": "8 Cu at 2.51 Å and 6 Ga (4 at 2.95 and 2 at 2.99 Å)", "Cu2": "7 Cu (2 at 2.51, 1 at 2.80 and 4 at 2.95 Å), 4 Ga (2 at 2.51 and 2 at 2.62 Å) and 2 Mg at 2.62 Å", "Ga1": "12 Cu (8 at 2.51 and 4 at 2.95 Å) and 2 Mg at 2.99 Å", "Ga2": "10 Cu (8 at 2.62 and 2 at 2.99 Å) and 4 Mg at 2.95 Å"}, "lowest_mixture_of_other_formulas": [{"formula": "Cu9Ga4", "space_group": "P-43m", "share_of_atoms": 0.542, "formation_energy_eV_per_atom": -0.118, "structure_is_from": "the Materials Project"}, {"formula": "Mg2Cu3Ga", "space_group": "P6_3/mmc", "share_of_atoms": 0.375, "formation_energy_eV_per_atom": -0.238, "structure_is_from": "Alexandria"}, {"formula": "Cu3Ga", "space_group": "P6_3/mmc", "share_of_atoms": 0.083, "formation_energy_eV_per_atom": -0.105, "structure_is_from": "the Materials Project"}], "energy_above_that_mixture_meV_per_atom": 59}, "structure": {"cell": {"a": 4.167, "c": 5.977}, "sites": [["Mg", "1a", 0, 0, 0], ["Cu", "1d", 0.5, 0.5, 0.5], ["Cu", "4i", 0, 0.5, 0.2657], ["Ga", "1b", 0, 0, 0.5], ["Ga", "1c", 0.5, 0.5, 0]], "relaxed_in": "r²SCAN", "before_relaxation": {"source": "a calculated one from the Open Quantum Materials Database", "space_group": "P4/mmm", "cell": {"a": 4.217, "c": 5.963}, "sites": [["Mg", "1a", 0, 0, 0], ["Cu", "1d", 0.5, 0.5, 0.5], ["Cu", "4i", 0, 0.5, 0.2624], ["Ga", "1b", 0, 0, 0.5], ["Ga", "1c", 0.5, 0.5, 0]]}}, "notes_on_the_results": {"notes": ["No lower state came from starting with parallel spins."]}, "run_times": {"relaxation_and_ground_state": ["The learned potential PET-MAD, first guess at the structure, which DFT may not use (8 atoms): 11 s on 4 vCPUs (AMD EPYC).", "r²SCAN single point, 5 runs (8 atoms): from 5 s (294 k-points, light settings) to 12 s (864 k-points) on 4 vCPUs (AMD EPYC), summing to 42 s.", "r²SCAN relaxation (8 atoms, 384 k-points, 5 steps): 14 s on 4 vCPUs (AMD EPYC).", "r²SCAN relaxation (8 atoms, 864 k-points, 6 steps): 14 s on 16 vCPUs (AMD EPYC).", "r²SCAN single point with band energies (8 atoms, 490 k-points, bands at 207 k-points): 18 s on 4 vCPUs (AMD EPYC).", "Together these used 9.4 vCPU-minutes."]}}